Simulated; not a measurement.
{"formula": "CsMnF4", "space_group": "P4/n", "property": "surface energy and band edges", "of": {"face": "(0 0 1)", "termination": "half a plane of Cs, with Cs at 0.36 Å beneath it as cut"}, "method": {"name": "r²SCAN+U (U = 1.7 eV on Mn) on a slab, with HSE06 for the band edges that are marked so", "program": "dft", "known_error": "Magnets with a gap are untested, and on ten faces of other crystals ionisation energies were on average 0.8 eV too low in r²SCAN and 0.4 eV off in HSE06, and up to 1.7 and 1.1 too low. No slab in those tests had a U."}, "notes": ["The slab was started in the crystal's magnetic order, and no other was tried at the face.", "The band edges are the crystal's own, and leave out the face's states in the gap.", "The moments are sizes, for each element's outermost atoms, however deep those lie. Each is within a sphere whose radius is about 0.4 of its atom's shortest bond, so a change in that bond at the face changes the value by that alone.", "The cut leaves half of one plane on each side, and a face that ends in a whole plane can have very different values.", "The cut breaks 31.5 Cs–F (3.03 to 3.46 Å) bonds per nm², for the two new faces together.", "In the slab's middle, the orbitals that have a U started from the crystal's own filling. Near its faces they went on from a thinner slab's, which had started from that too. The free atoms were slightly shaken. The outer ions' other fillings weren't searched, and one may lie lower.", "The slab is bare and stoichiometric. A learned potential (PET-OMat) chose its cut and starting positions, from which r²SCAN+U relaxed it, with its middle held. A reconstruction may have been missed.", "The remaining notes are on the crystal's structure and ground state.", "In our tests on five chlorides and bromides, the gap in r²SCAN with a U was up to 1.5 eV too narrow. We have tested no fluoride, whose gap may be several eV too narrow.", "r²SCAN+U can choose the wrong magnetic order, or give one to a crystal that really has none."], "caution": "Some of these results are doubtful; see the notes after them.", "values": {"surface_energy_J_per_m2": 0.34, "ionisation_energy_eV": 4.87, "electron_affinity_eV": 2.88, "ionisation_energy_hse06_eV": 5.85, "electron_affinity_hse06_eV": 2.19, "gap_at_face_eV": 1.89, "filled_surface_states_above_valence_top_eV": 0.1, "tensile_surface_stress_averaged_over_directions_N_per_m": -0.8, "outer_atoms_move_out_from_slab_middle_A": {"Cs": -0.64}, "moment_within_spheres_of_topmost_atoms_μB": {"Mn": 3.29}, "their_moment_within_spheres_in_the_crystal_μB": {"Mn": 3.29}}, "structure": {"origin_choice": 2, "cell": {"a": 7.973, "c": 6.333}, "sites": [["Cs", "2a", 0.25, 0.75, 0], ["Cs", "2c", 0.25, 0.25, 0.0574], ["Mn", "4e", 0, 0, 0.5], ["F", "8g", 0.0033, 0.7324, 0.5517], ["F", "8g", 0.0253, 0.4653, 0.784]], "relaxed_in": "r²SCAN+U (U = 1.7 eV on Mn)", "starting_structure": "a calculated one from the Materials Project", "slab": {"atoms": 72, "thickness_A": 19.0, "surface_cell": {"a": 7.97, "b": 7.97, "gamma": 90.0}}}, "ground_state": {"method": "r²SCAN+U", "program": "dft", "energy_above_hull_meV_per_atom": 0, "magnetic_order": "ferromagnetic", "kind_of_order_is_decided_in_this_method": false}, "notes_on_the_results": {"notes": ["In HSE06 the crystal and the slab may have their open shells in different states, so its band edges are less sure.", "The remaining notes are on the crystal's structure and ground state.", "The magnetic order is undecided, since the lowest states are too close to rank with confidence.", "The gap depends on the order: in r²SCAN+U and on the same k-points, another state, with opposed spins and no net moment, has a gap that is 0.09 eV wider."]}, "run_times": {"this_property": ["The learned potential PET-OMat, first guess at the structure, which DFT may not use (24 atoms): 10 s on 4 vCPUs (AMD EPYC).", "The learned potential PET-OMat, screening and relaxations of candidate slabs, 3 runs (at most 96 atoms): from 3.1 min (1 face) to 10 min (12 faces) on 16 vCPUs, summing to 17 min.", "r²SCAN+U single point, 10 runs (spin-polarised): from 36 s (48 atoms, 24 k-points) to 7.5 min (144 atoms, 6 k-points, cell with vacuum) on 16 vCPUs (Intel Xeon), summing to 24 min.", "r²SCAN+U single point, 2 runs (24 atoms, spin-polarised): 14 s (36 k-points) and 39 s (40 k-points) on 4 vCPUs.", "r²SCAN+U relaxation in a fixed cell, 9 runs (spin-polarised): from 47 s (24 atoms, 36 k-points, 5 steps) to 11 min (144 atoms, 6 k-points, cell with vacuum, 6 steps) on 16 vCPUs (Intel Xeon), summing to 35 min.", "r²SCAN+U single point with band energies, 3 runs (spin-polarised, cell with vacuum): from 5.1 min (72 atoms, 8 k-points, bands at 17 k-points) to 26 min (144 atoms, 6 k-points, bands at 17 k-points) on 16 vCPUs (Intel Xeon), summing to 41 min.", "r²SCAN+U single point with band energies (24 atoms, 16 k-points, bands at 1 k-point, spin-polarised): 21 s on 4 vCPUs (Intel Xeon).", "HSE06 single point with band energies (24 atoms, 16 k-points, bands at 2 k-points, spin-polarised): 65 s on 16 vCPUs (AMD EPYC).", "HSE06 single point, 2 runs (48 atoms, 4 k-points, spin-polarised, cell with vacuum): 89 min to 1.7 h each on 16 vCPUs (Intel Xeon).", "Together these used 83 vCPU-hours.", "These runs were for 3 cuts of its faces together."]}}